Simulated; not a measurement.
{"material": "amorphous Ga₀.₉Y₀.₁O₁.₅ on monolayer WSe₂", "family": "amorphous insulators on monolayer channels", "design": {"channel": "WSe2", "host": "Ga", "guest": "Y", "share": 0.1, "nitrogen": 0}, "what": "one periodic stack of amorphous Ga₀.₉Y₀.₁O₁.₅ and monolayer WSe₂, with two interfaces", "formula": "Ga52W12Y6H8O91Se24", "method": "A stack is periodic, with one perfect trigonal prismatic sheet of 12 formula units between the two faces of a film of the insulator. The film was melted and quenched alone by the learned potential PET-MAD, with every mass set to 25 u, and four hydrogens on each face, which extra anions balance (two H₂O in an oxide). Restraints kept it within 21 Å, the anions apart, and each hydrogen on an anion near its face. That potential, with D3's dispersion, laid the sheet on the film and set the stack's height. Then r²SCAN+rVV10 relaxed its atoms for up to about eight steps at Γ, and r²SCAN at one other k-point lined up the sheet and the film's middle by the potentials at their atoms. The insulator's edges are medians over 6 cells of the glass alone, which PET-MAD quenched and r²SCAN relaxed. They are from PBE0 with 1/ε∞ of exact exchange, in one snapshot of PET-MAD's zero-point and 300 K vibrations. The sheet is cut from the 2H crystal, as r²SCAN+rVV10 relaxes that. Its edges are the free sheet's in HSE06, each moved as spin–orbit coupling moves r²SCAN's. The code is our DFT code, but for the crystal, the spin–orbit shifts and the glass's ε∞, which are VASP's.", "check_against_measurements": {"summary": "This method failed its check, against 20 barriers for holes by photoemission on MoS₂ and WS₂ of one or more layers. A change of insulator was 1.31 eV off (root mean square), where 0.5 was allowed and predicting no change gives 1.28. The values were 1.0 eV off, and the worst, one each of TiO₂ and ZnO, 2.5 eV. Three changes of channel on silica were 0.95 eV off, against 0.57. Six conduction edges by internal photoemission were from 0.4 eV too low to 1.4 eV too high. These figures are from before hydrogen was tethered to the anions in the melt. The channel's gap, which the barrier for electrons subtracts, is unchecked, as are the density, the permittivity and the bonds.", "properties": {}}, "caveats": ["The barriers rest on the dipoles of the film's faces, which the potential and the assumed amount of hydrogen set, and the standard errors leave that out. The potential feels no long-range field, and nothing keeps a film unpolarised. So a stack's barriers are for the film's middle, between faces whose own can differ by 2 eV. An insulator that is grown on a sheet may meet it quite differently, and its screening of the sheet's gap isn't included.", "A stack has a gap if r²SCAN gives it over 0.3 eV at its one k-point. The others are averaged in, and the mean is unsound if they are the majority.", "By our own rule, a cell is partly crystallised if its cations' strongest Bragg peak is over half a perfect crystal's. Glassy ones have 0.15 to 0.4 of it, and some lie between.", "The hybrid's gaps of these glasses can miss those of real films by about 2 eV either way. Silica's is 9.9 eV against a measured 8.9 (Afanas'ev and Stesmans, 2000).", "The quick quench leaves defects in some films, such as molecules of water, or silicon with under four anions."], "this_stack": {"electron_barrier_ev": 0.178, "hole_barrier_ev": 2.932, "r2scan_gap_at_one_k_point_ev": 1.933}, "mean_of_all_stacks": {"electron_barrier_ev": -0.143, "hole_barrier_ev": 3.255, "percent_with_a_gap": 100.0}, "partly_crystallised": false, "strongest_bragg_peak_of_the_cations": 0.184, "closest_pair_across_without_hydrogen": {"atoms": "Se–Ga", "angstrom": 2.9}, "hydrogens_on_no_anion": 0, "quench_ps": 14.4, "structure_from_learned_potential": {"lattice_angstrom": [[11.424, 0.0, 0.0], [-5.712, 9.894, 0.0], [0.0, 0.0, 24.301]], "sites_fractional": [["W", 0.1604, 0.6196, 0.0696], ["Se", 0.8259, 0.2871, 1.0], ["Se", 0.8232, 0.2839, 0.1366], ["W", 0.3281, 0.9532, 0.0692], ["Se", 0.9937, 0.6178, 0.0022], ["Se", 0.9927, 0.6187, 0.1378], ["W", 0.1597, 0.1206, 0.0694], ["Se", 0.8273, 0.7864, 1.0], ["Se", 0.8252, 0.7868, 0.1362], ["W", 0.3264, 0.4539, 0.0685], ["Se", 0.9939, 0.1204, 0.0002], ["Se", 0.9915, 0.1192, 0.1372], ["W", 0.4934, 0.7865, 0.0681], ["Se", 0.1589, 0.4531, 0.0005], ["Se", 0.1587, 0.4515, 0.1371], ["W", 0.4933, 0.287, 0.0691], ["Se", 0.1602, 0.953, 0.0012], ["Se", 0.1598, 0.9523, 0.1371], ["W", 0.6593, 0.6205, 0.0682], ["Se", 0.3265, 0.2861, 0.0008], ["Se", 0.3264, 0.2882, 0.137], ["W", 0.8259, 0.9531, 0.0681], ["Se", 0.4928, 0.6196, 0.9995], ["Se", 0.4931, 0.6203, 0.1369], ["W", 0.6584, 0.1187, 0.0678], ["Se", 0.3256, 0.7862, 0.0002], ["Se", 0.3288, 0.7864, 0.1372], ["W", 0.8255, 0.4527, 0.0694], ["Se", 0.4919, 0.12, 0.0001], ["Se", 0.495, 0.1208, 0.1373], ["W", 0.9923, 0.7848, 0.0693], ["Se", 0.6601, 0.4532, 0.0004], ["Se", 0.6593, 0.4552, 0.1375], ["W", 0.9918, 0.2858, 0.0688], ["Se", 0.6596, 0.9528, 0.9992], ["Se", 0.6595, 0.9532, 0.1366], ["Ga", 0.9808, 0.5671, 0.3654], ["O", 0.7696, 0.9577, 0.2812], ["O", 0.9796, 0.0188, 0.3769], ["O", 0.2078, 0.1348, 0.775], ["Ga", 0.7029, 0.9064, 0.453], ["O", 0.9573, 0.0822, 0.7401], ["O", 0.8437, 0.7833, 0.2612], ["O", 0.8482, 0.8498, 0.5815], ["O", 0.8844, 0.8399, 0.6902], ["O", 0.5638, 0.294, 0.5484], ["Ga", 0.1204, 0.9838, 0.3599], ["Ga", 0.0285, 0.1253, 0.4421], ["Ga", 0.3106, 0.4951, 0.8154], ["O", 0.08, 0.0846, 0.628], ["O", 0.4112, 0.7277, 0.5696], ["Ga", 0.8563, 0.4707, 0.7547], ["O", 0.9836, 0.7194, 0.8995], ["O", 0.1903, 0.2742, 0.4483], ["O", 0.2724, 0.2875, 0.6719], ["Ga", 0.6113, 0.1885, 0.5893], ["O", 0.5114, 0.3486, 0.3712], ["O", 0.5115, 0.9195, 0.7129], ["O", 0.9223, 0.3771, 0.7188], ["Ga", 0.1201, 0.2619, 0.6074], ["O", 0.3511, 0.8077, 0.4324], ["Ga", 0.94, 0.5411, 0.4883], ["O", 0.931, 0.3624, 0.4666], ["Ga", 0.3233, 0.2469, 0.8278], ["O", 0.6679, 0.6354, 0.3926], ["O", 0.2623, 0.0229, 0.5684], ["Ga", 0.1781, 0.7956, 0.4504], ["O", 0.6163, 0.2472, 0.8715], ["O", 0.2111, 0.9107, 0.3909], ["O", 0.0765, 0.2297, 0.2818], ["O", 0.5348, 0.1335, 0.3138], ["O", 0.9252, 0.5454, 0.8223], ["O", 0.2277, 0.4437, 0.5861], ["O", 0.121, 0.5646, 0.6528], ["Ga", 0.1791, 0.9571, 0.8028], ["Ga", 0.1281, 0.7164, 0.6987], ["Ga", 0.4849, 0.2667, 0.3004], ["O", 0.5754, 0.6655, 0.2928], ["O", 0.5217, 0.3685, 0.6578], ["Y", 0.7301, 0.5903, 0.3111], ["Ga", 0.2754, 0.1452, 0.6259], ["O", 0.6363, 0.9151, 0.3859], ["Ga", 0.8744, 0.895, 0.7619], ["O", 0.9907, 0.8821, 0.8151], ["O", 0.594, 0.5898, 0.7099], ["O", 0.7978, 0.0606, 0.6507], ["Ga", 0.3547, 0.7134, 0.4934], ["Ga", 0.0908, 0.4074, 0.2812], ["O", 0.0718, 0.0287, 0.4924], ["Ga", 0.4298, 0.4626, 0.6651], ["Ga", 0.4056, 0.5175, 0.3007], ["O", 0.7972, 0.8135, 0.4727], ["O", 0.2784, 0.823, 0.6504], ["O", 0.9305, 0.5936, 0.2714], ["O", 0.9438, 0.385, 0.2453], ["O", 0.5151, 0.0031, 0.595], ["O", 0.37, 0.1701, 0.4525], ["Ga", 0.5058, 0.5856, 0.4246], ["O", 0.4995, 0.5241, 0.5843], ["O", 0.1193, 0.5561, 0.3296], ["O", 0.774, 0.5586, 0.6177], ["O", 0.229, 0.8179, 0.8362], ["Ga", 0.1391, 0.2154, 0.7285], ["O", 0.8196, 0.401, 0.3676], ["Ga", 0.823, 0.6811, 0.4343], ["Ga", 0.8716, 0.1827, 0.713], ["O", 0.0461, 0.2886, 0.6734], ["O", 0.4347, 0.4197, 0.7983], ["Ga", 0.6079, 0.9542, 0.6445], ["Ga", 0.5565, 0.2581, 0.7042], ["Ga", 0.6341, 0.9821, 0.7752], ["O", 0.5132, 0.9482, 0.8339], ["O", 0.6858, 0.2584, 0.6583], ["O", 0.2615, 0.5222, 0.4884], ["Ga", 0.7901, 0.6535, 0.6856], ["O", 0.7832, 0.2528, 0.5638], ["Y", 0.7502, 0.2766, 0.2899], ["O", 0.2663, 0.3479, 0.8714], ["Ga", 0.8988, 0.9667, 0.6404], ["O", 0.6928, 0.8603, 0.7642], ["Ga", 0.109, 0.6324, 0.83], ["Ga", 0.3384, 0.3033, 0.4046], ["Y", 0.5905, 0.3217, 0.4512], ["Ga", 0.3715, 0.9705, 0.7057], ["O", 0.6414, 0.1625, 0.4315], ["O", 0.8582, 0.1049, 0.4515], ["O", 0.3681, 0.4869, 0.375], ["Ga", 0.368, 0.7721, 0.8284], ["O", 0.2437, 0.7891, 0.5228], ["O", 0.2423, 0.5952, 0.8589], ["Ga", 0.3464, 0.4341, 0.5289], ["O", 0.9136, 0.6876, 0.3691], ["Y", 0.6237, 0.7514, 0.5598], ["Ga", 0.8285, 0.1455, 0.5257], ["O", 0.334, 0.1312, 0.246], ["O", 0.0891, 0.966, 0.2831], ["O", 0.7562, 0.1549, 0.7702], ["Ga", 0.4898, 0.104, 0.8335], ["O", 0.1962, 0.783, 0.2556], ["Y", 0.475, 0.9854, 0.3824], ["Ga", 0.2868, 0.6132, 0.6191], ["Ga", 0.2556, 0.1257, 0.5088], ["O", 0.4745, 0.1186, 0.7583], ["Ga", 0.2716, 0.695, 0.2929], ["O", 0.5291, 0.724, 0.4728], ["Y", 0.8932, 0.4388, 0.625], ["Ga", 0.9472, 0.8665, 0.5207], ["Ga", 0.823, 0.2512, 0.411], ["O", 0.7723, 0.5196, 0.4752], ["Ga", 0.2223, 0.1982, 0.2774], ["O", 0.4416, 0.827, 0.311], ["Ga", 0.5379, 0.7223, 0.7193], ["O", 0.1758, 0.3796, 0.7669], ["O", 0.07, 0.6128, 0.4333], ["Ga", 0.8785, 0.6879, 0.8389], ["O", 0.9947, 0.7537, 0.4865], ["O", 0.2801, 0.2572, 0.5613], ["Ga", 0.3227, 0.9014, 0.5804], ["O", 0.0128, 0.2389, 0.5447], ["O", 0.6526, 0.3936, 0.2701], ["O", 0.6898, 0.563, 0.8597], ["O", 0.9338, 0.6126, 0.6995], ["O", 0.3648, 0.5811, 0.6824], ["Ga", 0.9154, 0.0863, 0.3197], ["O", 0.3251, 0.0925, 0.8538], ["O", 0.386, 0.3617, 0.2713], ["Ga", 0.084, 0.4156, 0.5127], ["O", 0.2746, 0.5399, 0.2628], ["O", 0.1572, 0.6209, 0.756], ["O", 0.4359, 0.6752, 0.7892], ["O", 0.3992, 0.1136, 0.6615], ["O", 0.2497, 0.1673, 0.3503], ["Ga", 0.2266, 0.9501, 0.2495], ["O", 0.1958, 0.8888, 0.7348], ["Ga", 0.6046, 0.4403, 0.5909], ["O", 0.6727, 0.4017, 0.7548], ["O", 0.6968, 0.9627, 0.5274], ["Ga", 0.6186, 0.5214, 0.7839], ["O", 0.6097, 0.7956, 0.6477], ["O", 0.8693, 0.2081, 0.3442], ["O", 0.7906, 0.6774, 0.7717], ["O", 0.4636, 0.4419, 0.4729], ["Ga", 0.6095, 0.8348, 0.3163], ["Ga", 0.1185, 0.4614, 0.7153], ["O", 0.0169, 0.5173, 0.5505], ["H", 0.9393, 0.5147, 0.2555], ["H", 0.8077, 0.8476, 0.2629], ["H", 0.0201, 0.6734, 0.2645], ["H", 0.9419, 0.845, 0.2684], ["H", 0.0348, 0.814, 0.9083], ["H", 0.6727, 0.486, 0.8822], ["H", 0.7038, 0.2719, 0.8565], ["H", 0.1806, 0.3076, 0.8903]]}, "structure_after_r2scan": {"lattice_angstrom": [[11.424, 0.0, 0.0], [-5.712, 9.894, 0.0], [0.0, 0.0, 24.301]], "sites_fractional": [["W", 0.1476, 0.5782, 0.0677], ["Se", 0.8139, 0.2449, 0.9983], ["Se", 0.8116, 0.2425, 0.1359], ["W", 0.3162, 0.9119, 0.0678], ["Se", 0.9801, 0.576, 0.9995], ["Se", 0.9806, 0.5771, 0.1364], ["W", 0.1479, 0.0806, 0.0676], ["Se", 0.8157, 0.745, 0.9979], ["Se", 0.8123, 0.7434, 0.1351], ["W", 0.3142, 0.4122, 0.0664], ["Se", 0.9816, 0.0792, 0.9984], ["Se", 0.9797, 0.0778, 0.1364], ["W", 0.4809, 0.7445, 0.0664], ["Se", 0.1459, 0.4114, 0.9985], ["Se", 0.1475, 0.4107, 0.1359], ["W", 0.4804, 0.2445, 0.0669], ["Se", 0.1484, 0.9124, 0.0001], ["Se", 0.1486, 0.913, 0.1361], ["W", 0.6469, 0.5782, 0.0662], ["Se", 0.3141, 0.2448, 0.9981], ["Se", 0.315, 0.2481, 0.1355], ["W", 0.8146, 0.9114, 0.0667], ["Se", 0.4804, 0.5781, 0.9972], ["Se", 0.4809, 0.5783, 0.1354], ["W", 0.6466, 0.0773, 0.0665], ["Se", 0.3135, 0.7452, 0.9983], ["Se", 0.3161, 0.7443, 0.1361], ["W", 0.8136, 0.4107, 0.0677], ["Se", 0.48, 0.0775, 0.998], ["Se", 0.4826, 0.0794, 0.1362], ["W", 0.9801, 0.7432, 0.0676], ["Se", 0.6477, 0.411, 0.9982], ["Se", 0.6465, 0.4122, 0.1357], ["W", 0.9798, 0.2443, 0.0675], ["Se", 0.648, 0.9113, 0.9977], ["Se", 0.6473, 0.9107, 0.1354], ["Ga", 0.9829, 0.5755, 0.3659], ["O", 0.7701, 0.968, 0.2825], ["O", 0.9808, 0.0277, 0.3773], ["O", 0.211, 0.1484, 0.7776], ["Ga", 0.706, 0.9162, 0.4533], ["O", 0.9612, 0.091, 0.7409], ["O", 0.8461, 0.795, 0.2605], ["O", 0.8502, 0.8591, 0.582], ["O", 0.887, 0.8496, 0.691], ["O", 0.5687, 0.3047, 0.5482], ["Ga", 0.1214, 0.9924, 0.3602], ["Ga", 0.0316, 0.1346, 0.4422], ["Ga", 0.3121, 0.507, 0.8178], ["O", 0.0824, 0.0943, 0.6282], ["O", 0.413, 0.7374, 0.5703], ["Ga", 0.8547, 0.4754, 0.7539], ["O", 0.0133, 0.7138, 0.8922], ["O", 0.1941, 0.2831, 0.4493], ["O", 0.2757, 0.2969, 0.6732], ["Ga", 0.6142, 0.1988, 0.5899], ["O", 0.514, 0.357, 0.3712], ["O", 0.514, 0.9298, 0.7132], ["O", 0.9247, 0.386, 0.7182], ["Ga", 0.1227, 0.2721, 0.6084], ["O", 0.3535, 0.8176, 0.4333], ["Ga", 0.9421, 0.5512, 0.4887], ["O", 0.9332, 0.3723, 0.4676], ["Ga", 0.3266, 0.2591, 0.8311], ["O", 0.6709, 0.6468, 0.3926], ["O", 0.2658, 0.0327, 0.5687], ["Ga", 0.1806, 0.8053, 0.4508], ["O", 0.6193, 0.2551, 0.872], ["O", 0.2122, 0.9196, 0.3915], ["O", 0.0777, 0.2362, 0.2811], ["O", 0.5374, 0.1421, 0.3146], ["O", 0.925, 0.551, 0.8198], ["O", 0.2308, 0.4533, 0.5871], ["O", 0.1232, 0.5742, 0.654], ["Ga", 0.1844, 0.9705, 0.8028], ["Ga", 0.1292, 0.727, 0.7002], ["Ga", 0.4877, 0.2757, 0.3], ["O", 0.5761, 0.6725, 0.2926], ["O", 0.5233, 0.3781, 0.6574], ["Y", 0.7322, 0.6008, 0.3105], ["Ga", 0.2773, 0.1547, 0.6262], ["O", 0.6381, 0.9231, 0.3866], ["Ga", 0.8774, 0.904, 0.7628], ["O", 0.9937, 0.8883, 0.8165], ["O", 0.5944, 0.5978, 0.7111], ["O", 0.8008, 0.0697, 0.651], ["Ga", 0.3573, 0.7231, 0.4939], ["Ga", 0.0899, 0.4133, 0.2795], ["O", 0.0742, 0.0386, 0.4931], ["Ga", 0.4318, 0.4725, 0.6652], ["Ga", 0.406, 0.5239, 0.3001], ["O", 0.7997, 0.8232, 0.4735], ["O", 0.2798, 0.8328, 0.6512], ["O", 0.9304, 0.6035, 0.2692], ["O", 0.9422, 0.3887, 0.2437], ["O", 0.5177, 0.0131, 0.5958], ["O", 0.3741, 0.1802, 0.4531], ["Ga", 0.5083, 0.5952, 0.4245], ["O", 0.5018, 0.5347, 0.5843], ["O", 0.1173, 0.5623, 0.3285], ["O", 0.7753, 0.5692, 0.6181], ["O", 0.2393, 0.8375, 0.8324], ["Ga", 0.1429, 0.2276, 0.7301], ["O", 0.8208, 0.41, 0.3693], ["Ga", 0.8255, 0.6913, 0.4342], ["Ga", 0.8762, 0.1924, 0.7128], ["O", 0.0513, 0.2988, 0.675], ["O", 0.4403, 0.4332, 0.8031], ["Ga", 0.6105, 0.9637, 0.6451], ["Ga", 0.5564, 0.2673, 0.7046], ["Ga", 0.6378, 0.9919, 0.7754], ["O", 0.5169, 0.9575, 0.8335], ["O", 0.6876, 0.2701, 0.6589], ["O", 0.263, 0.5318, 0.4893], ["Ga", 0.792, 0.6631, 0.6863], ["O", 0.7866, 0.2621, 0.5652], ["Y", 0.7529, 0.2856, 0.291], ["O", 0.2636, 0.3578, 0.8726], ["Ga", 0.9016, 0.9758, 0.6409], ["O", 0.6957, 0.8692, 0.7646], ["Ga", 0.109, 0.6503, 0.8353], ["Ga", 0.3418, 0.3126, 0.4046], ["Y", 0.5949, 0.3314, 0.4505], ["Ga", 0.3723, 0.98, 0.7061], ["O", 0.6448, 0.1709, 0.432], ["O", 0.8618, 0.1145, 0.4525], ["O", 0.3708, 0.495, 0.375], ["Ga", 0.37, 0.7829, 0.8259], ["O", 0.2447, 0.798, 0.5235], ["O", 0.2457, 0.6114, 0.8595], ["Ga", 0.3485, 0.4431, 0.5288], ["O", 0.9161, 0.6965, 0.369], ["Y", 0.6263, 0.761, 0.5598], ["Ga", 0.8312, 0.1551, 0.5264], ["O", 0.3371, 0.1371, 0.2464], ["O", 0.0936, 0.9769, 0.2833], ["O", 0.7597, 0.1643, 0.7692], ["Ga", 0.4925, 0.1124, 0.8342], ["O", 0.1994, 0.7898, 0.2553], ["Y", 0.4785, 0.9942, 0.3826], ["Ga", 0.2882, 0.6226, 0.6197], ["Ga", 0.2584, 0.1356, 0.509], ["O", 0.4757, 0.1272, 0.7588], ["Ga", 0.2724, 0.7006, 0.2928], ["O", 0.531, 0.7326, 0.4734], ["Y", 0.8955, 0.4511, 0.6254], ["Ga", 0.9497, 0.8762, 0.5212], ["Ga", 0.8264, 0.261, 0.4118], ["O", 0.7743, 0.5305, 0.4758], ["Ga", 0.2234, 0.2036, 0.2774], ["O", 0.4415, 0.8319, 0.3128], ["Ga", 0.5401, 0.7311, 0.7196], ["O", 0.181, 0.3932, 0.7677], ["O", 0.0726, 0.622, 0.4337], ["Ga", 0.8861, 0.6959, 0.838], ["O", 0.9973, 0.7635, 0.4868], ["O", 0.2831, 0.267, 0.5619], ["Ga", 0.325, 0.9103, 0.5809], ["O", 0.0152, 0.2493, 0.546], ["O", 0.6563, 0.4033, 0.2711], ["O", 0.702, 0.5824, 0.8617], ["O", 0.9343, 0.6208, 0.6995], ["O", 0.3679, 0.5918, 0.6824], ["Ga", 0.918, 0.0963, 0.3197], ["O", 0.3299, 0.1049, 0.8548], ["O", 0.3869, 0.3679, 0.2712], ["Ga", 0.0858, 0.4254, 0.5135], ["O", 0.2745, 0.5458, 0.2625], ["O", 0.1584, 0.6344, 0.7581], ["O", 0.4374, 0.6842, 0.7888], ["O", 0.4008, 0.1234, 0.6621], ["O", 0.2497, 0.1763, 0.3511], ["Ga", 0.2299, 0.9567, 0.2507], ["O", 0.1944, 0.9028, 0.7333], ["Ga", 0.6064, 0.4502, 0.5907], ["O", 0.6716, 0.4108, 0.7551], ["O", 0.6983, 0.9725, 0.5277], ["Ga", 0.6219, 0.5323, 0.7855], ["O", 0.6132, 0.8055, 0.6481], ["O", 0.8759, 0.2204, 0.3454], ["O", 0.7931, 0.6869, 0.7717], ["O", 0.4664, 0.4517, 0.473], ["Ga", 0.6106, 0.8418, 0.3169], ["Ga", 0.1209, 0.4746, 0.7174], ["O", 0.0193, 0.5279, 0.5513], ["H", 0.9375, 0.5251, 0.253], ["H", 0.8104, 0.8593, 0.2621], ["H", 0.0215, 0.6818, 0.2632], ["H", 0.9442, 0.8557, 0.2676], ["H", 0.0705, 0.8038, 0.9066], ["H", 0.6835, 0.5114, 0.8879], ["H", 0.7085, 0.2804, 0.8587], ["H", 0.177, 0.3174, 0.8908]]}, "definitions": "The barrier for holes is the channel's valence edge less the insulator's, and that for electrons is the insulator's conduction edge less the channel's. By our own rule, the glass's valence edge passes over one filled level for every 20 anions, which in oxides usually puts it 0.2 to 0.7 eV under the highest, and with nitrogen can put it further. Its conduction edge passes over up to as many empty levels that are spread over fewer than ten atoms.", "run_times": ["r²SCAN and HSE06 on the channel in our DFT code, 2 runs (3 to 12 atoms): 24 to 45 s each on 16 vCPUs (AMD EPYC, Intel Xeon).", "melt, quench and vibrations of the glass with PET-MAD, 6 runs (120 atoms): 2,027 to 2,249 s each on 4 vCPUs (AMD EPYC).", "r²SCAN relaxation of the glass in our DFT code, 6 runs (120 atoms): 120 to 262 s each on 16 vCPUs (AMD EPYC).", "levels of the glass in our DFT code, once with HSE06 and twice with dielectric-dependent PBE0, 6 runs (120 atoms): 415 to 576 s each on 16 vCPUs (AMD EPYC, Intel Xeon).", "melt and quench of the film with PET-MAD, 16 runs (157 atoms): 1,183 to 3,235 s each on 4 vCPUs (AMD EPYC, Intel Xeon).", "relaxation of the sheet on the film with PET-MAD and D3, 16 runs (193 atoms): 450 to 908 s each on 4 vCPUs (AMD EPYC).", "r²SCAN+rVV10 relaxation of the stack in our DFT code, 16 runs (193 atoms): 82 to 272 s each on 16 vCPUs (AMD EPYC, Intel Xeon)."]}